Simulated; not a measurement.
{"step": "cyclo[CH(Si)CHCHCHCH]* → (Cp)* + Si*", "abbreviations": {"Cp": "cyclopentadienyl, C5H5"}, "face": "TaSi₂(10-12)", "about": "Part of a network of reactions for the thermal atomic layer deposition of TaSi2 on itself. The slab was cut from the crystal at rev-vdW-DF2's lattice (a = 4.800, c = 6.586 Å), and is 7.6 Å thick, with its lowest 52% of atoms held and Si outermost. In rev-vdW-DF2 it had the lowest surface energy of 24 endings of 6 low-index faces that aren't polar, each in its smallest cell, at chemical potentials midway between those of the film's equilibria with its two neighbouring solids. In rev-vdW-DF2's tests of this slab with Cl, CO and an adatom, a finer k-mesh than the energies' moved an energy of adsorption by up to 0.009 eV (0.6%), a wider cell (where the site was the same) by 0.01 eV (0.7%), and more held layers by 0.06 eV (3.8%), where the percentages are of those energies' mean size.", "method": "Plane-wave PAW DFT in our DFT code. rev-vdW-DF2 made the structures and vibrations, from starts that learned potentials proposed, and r²SCAN+rVV10, optB88-vdW and RPBE are single points on those structures. optB88-vdW is close kin to rev-vdW-DF2, so their agreement shows little, and RPBE has no dispersion, so it binds large fragments too weakly. A star marks what is adsorbed. Each fragment is alone in its cell on a clean face, where a film that grows is crowded and rough. Energies are electronic, with no zero-point energy unless they say so. The slab is Ta27Si60, with its lowest 45 atoms held, in a cell of 1.53 nm² by 25 Å, with a dipole correction. Its k-mesh is 2×2 shifted for structures and 3×3 shifted for energies, which are extrapolated from a Gaussian smearing of 0.2 eV. Each energy had a search for lower electronic states. rev-vdW-DF2's also tested for a magnet, and the other methods have spin only where it found one. Wavenumbers are with the slab held still, so by the reduced mass the stretch of a bond to one of its atoms is too low, by up to about half where that atom is much the lighter. Reactants and products are each at their lowest found, and apart, from runs that aren't among those timed here. Atoms count as bonded within 1.22 times the sum of their covalent radii plus 0.1 Å, and hollows of different stacking aren't told apart.", "search": "The learned potential PET-MAD began 18 scans and 40 guesses with the bonds half made, and refined the lowest, which it also tried at 24 other places. Another learned potential climbed from 32 copies of the lowest tops. DFT tried 4 of the lowest paths, and a lower one may exist. Moves between sites and conformers are taken to be faster than the step. One calculator jumped between all these structures, which is the likely cause of any warning on its trajectory's energy.", "known_errors": ["Against 15 barriers of small molecules on Ru, Rh, Ir and NiAl, derived from measurements (three are those of functionals that match molecular beams, one of them RPBE), the mean absolute error was 0.41 eV (46% of the mean size) in rev-vdW-DF2, 0.50 (55%) in r²SCAN+rVV10, 0.35 (39%) in optB88-vdW and 0.16 (18%) in RPBE. On average rev-vdW-DF2 put the 7 from the gas 0.56 eV (77%) too low, the 5 splittings on the surface 0.29 eV (31%) too low and the 3 recombinations 0.28 eV (22%) too high. In rev-vdW-DF2, 29 differences between them of over 0.2 eV (0.87 on average) were 58% off, and 86% had the right sign. So rev-vdW-DF2 missed our pass mark (0.2 eV and 25%, with differences under 50% off and 85% right in sign). RPBE met it. Trends between faces are barely tested. No measured case had a halogen, a precursor or a large ligand, or was on Mo or a silicide.", "A random 162 steps were searched again on PET-MAD alone, about three times as hard and from another seed. In rev-vdW-DF2 its top was over 0.1 eV lower (about 14% of a typical barrier) in 24, and that much higher in 11. Only 10 of the lower ones were converged saddles that lead to the products, and those were at most 0.5 eV lower.", "As a test of the program alone, VASP made r²SCAN+rVV10 single points on the same structures for 1099 steps of smaller fragments without spin. Its barriers differed from our DFT code's by a mean 0.004 eV (0.6% of their mean size), and by at most 0.03."], "outcome": "The top is a saddle that was converged on DFT's forces, with a negative curvature along its mode. DFT relaxations from its two sides gave the structures before and after it. Those could stop at 0.05 eV/Å, so either may be a shelf and no true minimum.", "top_above_the_reactants_eV": {"rev-vdW-DF2": 1.03, "r²SCAN+rVV10": 1.15, "optB88-vdW": 0.96, "RPBE": 0.9, "range": "0.25 eV, 25% of their mean size (0.19 eV without RPBE)"}, "reaction_energy_eV": {"rev-vdW-DF2": 0.34, "r²SCAN+rVV10": 0.28, "optB88-vdW": 0.25, "RPBE": 0.22, "range": "0.12 eV, 44% of their mean size (0.09 eV without RPBE)", "signs": "agree"}, "rates": {"about": "By transition-state theory, at kT/h over the highest in free energy of the top and the two sides, with no tunnelling, diffusion or count of equivalent paths. Where two fragments meet, a constant is per site, and is to be multiplied by both coverages. The adsorbate's atoms vibrate harmonically on a rigid slab, with imaginary modes and those under 50 cm⁻¹ raised to that, which understates the entropy of what is loosely bound.", "°C": [200, 300, 400], "forward": {"rev-vdW-DF2_zero_point_change_to_the_top_eV": -0.03, "rev-vdW-DF2_prefactor_over_the_top_at_300_°C_per_s": "7.2e+13", "log10_rate_constant_per_s": {"rev-vdW-DF2": [3.2, 5.1, 6.5], "r²SCAN+rVV10": [1.9, 4.1, 5.6], "optB88-vdW": [3.9, 5.7, 7.0], "RPBE": [4.6, 6.3, 7.5], "range": [2.7, 2.2, 1.9], "range_without_RPBE": [2.0, 1.6, 1.4]}}, "backward": {"rev-vdW-DF2_zero_point_change_to_the_top_eV": -0.02, "rev-vdW-DF2_prefactor_over_the_top_at_300_°C_per_s": "7.3e+12", "log10_rate_constant_per_s": {"rev-vdW-DF2": [5.8, 7.1, 7.9], "r²SCAN+rVV10": [3.9, 5.5, 6.6], "optB88-vdW": [5.6, 6.9, 7.8], "RPBE": [5.9, 7.1, 8.0], "range": [2.0, 1.6, 1.4], "range_without_RPBE": [1.9, 1.6, 1.3]}}}, "in_rev-vdW-DF2": {"apart": {"cyclo[CH(Si)CHCHCHCH]*": "Si to 3 Si and 2 Ta; C to 1 Si (×2)", "(Cp)*": "C to 1 Ta (×2); C to 1 Si", "Si*": "Si to 3 Si and 1 Ta"}, "along_the_path": {"before": {"eV_against_the_top_on_the_structures_mesh": -0.46, "parting_Si1–C2_Å": 1.95, "bonded": "Si to 2 Si and 2 Ta"}, "top": {"eV_against_the_top_on_the_structures_mesh": 0.0, "parting_Si1–C2_Å": 2.47, "bonded": "Si to 2 Si and 2 Ta; C to 1 Si"}, "after": {"eV_against_the_top_on_the_structures_mesh": -0.07, "parting_Si1–C2_Å": 3.21, "bonded": "Si to 2 Si and 2 Ta; C to 1 Si"}}, "at_the_top": {"bonds_to_the_slab_Å": {"Si1–Si(s)": [2.46, 2.87], "Si1–Ta(s)": [2.57, 2.66], "C8–Si(s)": [2.09]}, "own_bonds_Å": {"C2–C4": 1.46, "C4–C6": 1.36, "C6–C8": 1.48, "C2–C10": 1.4, "C8–C10": 1.46}, "bader_charge_e": -0.53, "bader_charges_e": {"Si1": -0.07, "C2": -0.14, "C4": -0.04, "C6": -0.05, "C8": -0.42, "C10": -0.05}, "work_function_eV": {"clean": 4.94, "with_it": 4.51}, "d_band_centre_of_the_bonded_atoms_when_clean_eV": 0.62, "largest_move_of_a_slab_atom_Å": 0.09, "wavenumbers_cm-1": "78i 76 90 122 162 191 211 235 269 545 591 694 744 786 800 829 878 888 953 981 1017 1052 1092 1219 1277 1349 1382 1506 2995 3099 3113 3130 3147", "structure_Å": "Si1 0.00 0.00 0.97; C2 0.28 1.55 2.88; H3 0.56 0.74 3.55; C4 -1.06 2.11 2.76; H5 -1.97 1.62 3.09; C6 -0.98 3.32 2.14; H7 -1.81 3.98 1.90; C8 0.44 3.60 1.79; H9 0.83 4.61 1.97; C10 1.19 2.49 2.37; H11 2.27 2.44 2.43; Ta(s) -0.24 1.24 -1.27; Ta(s) 1.17 -1.67 -0.74; Si(s) -2.54 0.14 -0.36; Si(s) 2.14 0.74 0.01; Si(s) 0.61 3.71 -0.30"}}, "run_times": ["a search for a fragment's poses with the learned potential PET-MAD (98 atoms): 730 s on 16 vCPUs (Intel Xeon).", "a search for a step's saddles with the learned potential PET-MAD (98 atoms): 2,267 s on 16 vCPUs (Intel Xeon).", "rev-vdW-DF2 search for a saddle and its ends in our DFT code, with the learned potential PET-MAD choosing the steps, 2 runs (98 atoms): 1,154 to 3,616 s each on 16 vCPUs (Intel Xeon).", "rev-vdW-DF2 relaxation of a slab in our DFT code (87 atoms): 36 s on 16 vCPUs (AMD EPYC).", "rev-vdW-DF2 single point on a slab in our DFT code, with a search for lower electronic states, 3 runs (87 to 98 atoms): 24 to 331 s each on 16 vCPUs (AMD EPYC).", "r²SCAN+rVV10 single point on a slab in our DFT code, with a search for lower electronic states, 2 runs (87 to 98 atoms): 135 to 247 s each on 16 vCPUs (AMD EPYC).", "optB88-vdW single point on a slab in our DFT code, with a search for lower electronic states, 2 runs (87 to 98 atoms): 43 to 118 s each on 16 vCPUs (AMD EPYC).", "RPBE single point on a slab in our DFT code, with a search for lower electronic states, 2 runs (87 to 98 atoms): 48 to 96 s each on 16 vCPUs (AMD EPYC).", "searches for saddles and their ends with a learned potential, and not DFT (98 atoms): 31 s on one shared H100.", "rev-vdW-DF2 force constants of an adsorbate by finite differences in our DFT code, 2 runs (98 atoms): 905 to 1,316 s each on 16 vCPUs (Intel Xeon)."]}